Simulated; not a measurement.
{"formula": "Li6FeCl8", "space_group": "I4/mmm", "property": "phonon spectrum", "method": {"name": "harmonic phonons by finite displacements in r²SCAN+U", "program": "Our DFT code for the forces and phonopy 4.13 for the interpolation, with our own scripts for the force constants and sums", "known_error": "In our tests of r²SCAN, 11 of 136 crystals with a measured structure had an imaginary mode, and in 7 crystals whose lowest mode was at 20i to 73i cm⁻¹, VASP's lay within 9 cm⁻¹ of it."}, "notes": ["The force constants are from frozen waves at 6 distinct wavevectors, on a superlattice that is at least 14 Å across.", "Its magnetic state has less symmetry than its space group, as has any distortion that comes with it, which can split modes, and where it makes two kinds of one named point, the softer is listed.", "The LO–TO splitting is from Born charges and ε∞ found by perturbation theory in our DFT code with PBEsol+U, on the crystal as relaxed in PBEsol+U, with a U of 3.5 eV on Fe, so the longitudinal modes and the highest frequency are less sure than the rest.", "The zone's boundary is listed only where a wave doubles the cell.", "The dispersion's lines are in the reciprocal axes of the conventional cell, and run from Γ up to the wave that doubles the primitive cell. A point with * is interpolated, which is least sure for the lowest branches, and can make a real mode imaginary. At ζ = 0 the longitudinal modes have their shift for that direction. The moments make some equivalent directions unlike. Each line is only one of those, and its indices don't say which.", "A negative frequency is an imaginary one.", "Wavevectors q are in the reciprocal axes of the conventional cell.", "The remaining notes are on the crystal's structure and ground state.", "In our tests on five chlorides and bromides, the gap in r²SCAN with a U was up to 1.5 eV too narrow.", "r²SCAN+U can choose the wrong magnetic order, or give one to a crystal that really has none.", "With a U, an order of the d orbitals can distort a crystal far more than it really does."], "caution": "Some of these results are doubtful; see the notes after them.", "values": {"has_imaginary_modes": true, "most_imaginary_frequency_cm-1": -163, "most_imaginary_at": "q = (0, 0, 1)", "highest_frequency_cm-1": 400, "optical_frequencies_at_gamma_cm-1": [76, 110, 110, 112, 112, 113, 114, 114, 115, 115, 127, 127, 128, 158, 178, 179, 179, 180, 182, 182, 186, 192, 194, 196, 202, 208, 208, 210, 211, 212, 215, 218, 218, 219, 224, 224, 226, 245, 352, 352, 355, 400], "frequencies_at_zone_boundary_cm-1": {"q = (0, 0, 1)": [-163, 76, 77, 89, 89, 98, 113, 116, 118, 142, 142, 144, 144, 147, 150, 153, 167, 171, 176, 176, 180, 184, 184, 186, 186, 187, 199, 200, 207, 207, 208, 209, 216, 222, 222, 224, 224, 230, 233, 290, 297, 302, 309, 345, 350], "q = (1/2, 0, 1/2)": [-121, 60, 60, 91, 98, 99, 111, 112, 112, 137, 137, 141, 147, 149, 154, 156, 160, 163, 172, 175, 175, 176, 187, 190, 191, 193, 196, 197, 203, 210, 211, 212, 215, 215, 220, 222, 236, 245, 264, 288, 294, 297, 300, 364, 374], "q = (1/2, 1/2, 0)": [-101, 77, 77, 90, 90, 98, 111, 117, 118, 142, 144, 145, 147, 151, 151, 156, 156, 173, 175, 179, 180, 180, 180, 183, 186, 192, 194, 202, 202, 206, 210, 211, 212, 217, 221, 227, 232, 234, 247, 284, 294, 295, 298, 341, 348]}, "dispersion_cm-1": {"(ζ, 0, 0)": {"ζ = 0": [0, 0, 0, 76, 110, 110, 112, 112, 113, 114, 114, 115, 115, 127, 127, 128, 158, 178, 179, 179, 180, 182, 182, 186, 192, 196, 202, 208, 208, 210, 211, 211, 215, 218, 218, 218, 224, 225, 226, 245, 349, 352, 355, 363, 400], "ζ = 1/2*": [-114, 59, 68, 86, 98, 102, 107, 118, 125, 126, 131, 131, 142, 148, 148, 150, 164, 172, 173, 173, 180, 185, 188, 190, 195, 195, 201, 203, 203, 203, 209, 214, 215, 216, 220, 220, 235, 239, 246, 274, 295, 297, 341, 355, 366], "ζ = 1": [-163, 76, 77, 89, 89, 98, 113, 116, 118, 142, 142, 144, 144, 147, 150, 153, 167, 171, 176, 176, 180, 184, 184, 186, 186, 187, 199, 200, 207, 207, 208, 209, 216, 222, 222, 224, 224, 230, 233, 290, 297, 302, 309, 345, 350]}, "(ζ, ζ, 0)": {"ζ = 0": [0, 0, 0, 76, 110, 110, 112, 112, 113, 114, 114, 115, 115, 127, 127, 128, 158, 178, 179, 179, 180, 182, 182, 186, 193, 196, 202, 208, 208, 210, 211, 211, 215, 218, 218, 218, 224, 224, 225, 245, 349, 352, 353, 365, 400], "ζ = 1/4*": [-51, 48, 49, 72, 102, 102, 111, 114, 115, 127, 128, 128, 129, 139, 141, 143, 158, 176, 178, 179, 180, 190, 191, 192, 196, 197, 198, 199, 204, 206, 208, 215, 216, 217, 218, 221, 226, 233, 238, 245, 326, 327, 328, 361, 374], "ζ = 1/2": [-98, 77, 77, 90, 90, 98, 111, 117, 118, 142, 144, 145, 147, 151, 151, 155, 156, 173, 175, 179, 179, 180, 180, 183, 186, 192, 194, 201, 202, 206, 210, 211, 212, 217, 221, 227, 232, 234, 247, 284, 294, 295, 299, 341, 348]}, "(0, 0, ζ)": {"ζ = 0": [0, 0, 0, 76, 110, 110, 112, 112, 113, 114, 114, 115, 115, 127, 127, 128, 158, 178, 179, 179, 180, 182, 186, 192, 194, 194, 202, 208, 208, 210, 211, 212, 212, 218, 218, 219, 224, 225, 226, 245, 345, 352, 355, 362, 400], "ζ = 1/2*": [-118, 45, 45, 69, 102, 102, 112, 113, 114, 123, 126, 128, 129, 138, 141, 146, 159, 176, 177, 180, 185, 187, 189, 194, 196, 198, 199, 200, 201, 202, 212, 215, 218, 218, 222, 222, 223, 224, 239, 244, 327, 331, 334, 356, 375], "ζ = 1": [-163, 76, 77, 89, 89, 98, 113, 116, 118, 142, 142, 144, 144, 147, 150, 153, 167, 171, 176, 176, 180, 184, 184, 186, 186, 187, 199, 200, 207, 207, 208, 209, 216, 222, 222, 224, 224, 230, 233, 290, 297, 302, 309, 345, 350]}}, "density_of_states": {"bin_width_cm-1": 20, "percent_of_modes": [0, 0, 1, 3, 5, 7, 10, 8, 10, 14, 16, 7, 3, 2, 3, 2, 2, 2, 2, 0], "percent_imaginary": 2.2}, "mean_frequency_cm-1": null, "zero_point_energy_meV_per_atom": null, "vibrational_entropy_J_per_K_mol_atoms": null, "isochoric_heat_capacity_J_per_K_mol_atoms": null}, "structure": {"cell": {"a": 7.243, "c": 10.289}, "sites": [["Li", "4c", 0, 0.5, 0], ["Li", "8f", 0.25, 0.25, 0.25], ["Fe", "2a", 0, 0, 0], ["Cl", "4d", 0, 0.5, 0.25], ["Cl", "4e", 0, 0, 0.2433], ["Cl", "8h", 0.242, 0.242, 0]], "relaxed_in": "r²SCAN+U (U = 2.5 eV on Fe)", "starting_structure": "a calculated one from the Materials Project"}, "ground_state": {"method": "r²SCAN+U", "program": "our DFT code", "energy_above_hull_meV_per_atom": 2, "magnetic_order": "antiferromagnetic"}, "notes_on_the_results": {"notes": ["There are imaginary modes at 5 of the 6 wavevectors that were calculated. The lowest calculated mode is 163i cm⁻¹ at the zone-boundary point q = (0, 0, 1). It has 68% of its kinetic energy on Cl and 32% on Li. Li moves furthest. So the crystal would distort at 0 K, unless zero-point motion prevents it. Heat can make such a structure stable, which harmonic phonons can't show.", "The optical frequencies at Γ are without the shift of the longitudinal modes, which takes none above the highest.", "The sums over the modes don't count as values, since they need every mode to be real. With every imaginary mode, which is 2.2% of all, taken as a real one of the same size, the sums over the zone give a mean frequency of 186 cm⁻¹, a zero-point energy of 34.7 meV per atom, and at 298 K an entropy of 30.5 and a heat capacity of 23.2 J/(K·mol of atoms).", "The forces are those of its calculated antiferromagnetic order at 0 K.", "Its d or f orbitals are ordered, and how its modes split depends on which of their states the search found.", "The remaining notes are on the crystal's structure and ground state.", "The crystal's structure is within 0.1 Å of space group Fm-3m.", "The crystal's relaxation began in space group Fm-3m with 15 atoms in the primitive cell, and didn't keep that symmetry.", "The spins lie 7.2 Å or more apart and hardly couple, so they would be paramagnetic at all but the lowest temperatures."]}, "run_times": {"this_property": ["Our DFT code, r²SCAN+U single point, 131 runs (spin-polarised): from 32 s (30 atoms, 32 k-points) to 7.2 min (60 atoms, 16 k-points) on 16 vCPUs, summing to 3.4 h.", "Our DFT code, PBEsol+U single point, 2 runs (30 atoms, 24 k-points, spin-polarised): 17 to 37 s each on 4 vCPUs.", "Our DFT code, PBEsol+U search for the lowest filling of the orbitals (30 atoms, 4 k-points, spin-polarised, light settings): 2.7 min on 4 vCPUs (Intel Xeon Platinum 8488C).", "Our DFT code, PBEsol+U relaxation (30 atoms, 24 k-points, spin-polarised, 6 steps): 59 s on 4 vCPUs (Intel Xeon 6975P-C).", "Our DFT code, PBEsol+U relaxation (30 atoms, 72 k-points, spin-polarised, 2 steps): 4 s on one H100 GPU.", "Our DFT code, PBEsol+U single point with band energies (30 atoms, 72 k-points, bands at 52 k-points, spin-polarised): 2.8 min on 4 vCPUs (Intel Xeon Platinum 8124M).", "Our DFT code, PBEsol+U single point with band energies (30 atoms, 72 k-points, bands at 22 k-points, spin-polarised): 20 s on 16 vCPUs (AMD EPYC).", "Our DFT code, PBEsol+U DFPT permittivity and Born charges with their ground state (30 atoms, 24 k-points, further k-points of its own for the field's response, spin-polarised): 3.4 min on 4 vCPUs (Intel Xeon 6975P-C).", "phonopy, phonon spectrum and thermal properties from given force constants (15 atoms): 8 s on 4 vCPUs (AMD EPYC).", "phonopy, phonon density of states from given force constants (15 atoms): 4 s on 4 vCPUs (AMD EPYC).", "phonopy, phonon dispersion from given force constants (15 atoms): 2 s on 4 vCPUs (AMD EPYC).", "Together these used 56 vCPU-hours and 4 s of an H100."]}}